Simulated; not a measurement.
{"formula": "Ge3Se2S", "space_group": "C2/m", "property": "Seebeck coefficient against doping and temperature", "of": {"carriers": "holes"}, "method": {"name": "Boltzmann equation at a constant relaxation time, on HSE06's bands with spin–orbit coupling, as our own script fitted them to its levels and r²SCAN's", "program": "The DFT code and BoltzTraP2 26.3.1", "known_error": "In our tests on five undoped semimetals at 300 K, it had the wrong sign in two, and missed the measured coefficients by 8 to 79 μV/K, while it gave another, Fe₂VAl, a false gap of about 1 eV. In later tests with the DFT code on ScAs and WSi₂, whose bands overlap by over 1 eV, it had the right signs, and missed their small coefficients by up to 7 μV/K. In our tests on 16 doped crystals with gaps under 1 eV in r²SCAN, it missed 66 measured coefficients by 20 μV/K in the median, and nine in ten by under 70."}, "notes": ["BoltzTraP2 interpolated the bands from 587 k-points that symmetry leaves distinct, and misses further points near the edges by about 2 meV.", "The undoped values hang on the gap, and the coefficient above all on the assumption that electrons and holes have the same relaxation time. At 300 K they hold only for a perfect crystal, since a real one's defects can outnumber so few carriers.", "Each mass is that of one parabolic band with as many holes and the same conductivity or Seebeck coefficient. Those are of the holes alone, and count the undoped crystal's own among them.", "The values without an axis are for grains of all orientations side by side. In so low a symmetry the axes are the conductivity's principal ones, which are found anew at each doping and temperature.", "While one sign of carrier conducts, the coefficient depends on how the relaxation time changes with energy, and not on its length. The second set of values has scattering in proportion to the density of states, which in doped crystals missed measurements by more, nearly always falling short, and sometimes had the wrong sign.", "Doping only moves the Fermi level in the static crystal's bands, which is crude at 10²¹ per cm³. Phonon drag and polarons are left out, and whether the crystal can be so doped or so heated isn't calculated."], "caution": "Some of these results are doubtful; see the notes after them.", "values": {"net_doping_per_cm3": [1e+18, 1e+19, 1e+20, 1e+21], "seebeck_coefficient_microvolt_per_K": {"300 K": [232, 95, 38, null], "600 K": [176, 170, 79, null], "900 K": [95, 174, 124, null]}, "seebeck_coefficient_with_scattering_by_density_of_states_microvolt_per_K": {"300 K": [128, 40, -1, null], "600 K": [168, 86, 2, null], "900 K": [136, 112, 16, null]}, "seebeck_coefficient_by_axis_microvolt_per_K": {"best conducting": {"300 K": [228, 94, 38, null], "600 K": [178, 171, 80, null], "900 K": [100, 177, 125, null]}, "second": {"300 K": [231, 96, 36, null], "600 K": [179, 167, 77, null], "900 K": [94, 171, 122, null]}, "third": {"300 K": [238, 96, 38, null], "600 K": [172, 171, 80, null], "900 K": [90, 174, 126, null]}}, "conductivity_over_relaxation_time_1e18_per_ohm_m_s": {"300 K": [0.51, 4.2, 25, null], "600 K": [0.88, 3.7, 24, null], "900 K": [2.7, 4.1, 22, null]}, "conductivity_over_relaxation_time_by_axis_1e18_per_ohm_m_s": {"best conducting": {"300 K": [0.54, 4.3, 26, null], "600 K": [0.91, 3.8, 25, null], "900 K": [2.7, 4.2, 23, null]}, "second": {"300 K": [0.52, 4.3, 25, null], "600 K": [0.91, 3.8, 24, null], "900 K": [2.7, 4.2, 22, null]}, "third": {"300 K": [0.46, 3.9, 24, null], "600 K": [0.84, 3.5, 23, null], "900 K": [2.6, 3.9, 22, null]}}, "undoped_seebeck_coefficient_microvolt_per_K": {"300 K": 178, "600 K": 108, "900 K": 77}, "undoped_seebeck_coefficient_with_scattering_by_density_of_states_microvolt_per_K": {"300 K": 260, "600 K": 174, "900 K": 137}, "undoped_seebeck_coefficient_by_axis_microvolt_per_K": {"best conducting": {"300 K": 196, "600 K": 112, "900 K": 82}, "second": {"300 K": 193, "600 K": 111, "900 K": 76}, "third": {"300 K": 141, "600 K": 100, "900 K": 72}}, "undoped_conductivity_over_relaxation_time_1e18_per_ohm_m_s": {"300 K": 0.04, "600 K": 0.72, "900 K": 2.6}, "undoped_conductivity_over_relaxation_time_by_axis_1e18_per_ohm_m_s": {"best conducting": {"300 K": 0.042, "600 K": 0.74, "900 K": 2.6}, "second": {"300 K": 0.04, "600 K": 0.74, "900 K": 2.6}, "third": {"300 K": 0.038, "600 K": 0.68, "900 K": 2.5}}, "undoped_carriers_of_each_sign_per_cm3": {"300 K": 5.4e+16, "600 K": 1.3e+18, "900 K": 5.7e+18}, "fermi_level_below_the_valence_band_top_eV": {"300 K": [0.03, 0.13, 0.36, null], "600 K": [-0.01, 0.1, 0.34, null], "900 K": [0.0, 0.06, 0.31, null]}, "conductivity_mass_in_electron_masses": {"300 K": [0.056, 0.068, 0.11, null], "600 K": [0.069, 0.077, 0.12, null], "900 K": [0.087, 0.091, 0.13, null]}, "seebeck_mass_in_electron_masses": {"300 K": [0.13, 0.16, 0.27, null], "600 K": [0.16, 0.18, 0.3, null], "900 K": [0.21, 0.22, 0.34, null]}, "highest_power_factor_over_relaxation_time_1e10_W_per_m_K2_s": {"300 K": 5.0, "600 K": 24, "900 K": 58}, "doping_at_that_power_factor_per_cm3": {"300 K": 2e+20, "600 K": 3e+20, "900 K": 3e+20}, "seebeck_coefficient_at_that_power_factor_microvolt_per_K": {"300 K": 33, "600 K": 69, "900 K": 102}, "with_a_coefficient_of_at_least_100_microvolt_per_K": {"highest_power_factor_over_relaxation_time_1e10_W_per_m_K2_s": {"300 K": 3.8, "600 K": 13}, "doping_at_that_power_factor_per_cm3": {"300 K": 7e+18, "600 K": 4e+19}, "seebeck_coefficient_at_that_power_factor_microvolt_per_K": {"300 K": 113, "600 K": 100}}, "gap_of_these_bands_eV": 0.15}, "structure": {"cell": {"a": 6.788, "b": 11.805, "c": 6.798, "beta": 109.53}, "sites": [["Ge", "4i", 0.2469, 0, 0.7544], ["Ge", "8j", 0.2504, 0.1699, 0.2622], ["Se", "2a", 0, 0, 0], ["Se", "2d", 0, 0.5, 0.5], ["Se", "4g", 0, 0.3372, 0], ["S", "4h", 0, 0.172, 0.5]], "relaxed_in": "r²SCAN", "starting_structure": "a calculated one from the Alexandria database"}, "ground_state": {"method": "r²SCAN", "program": "dft", "energy_above_hull_meV_per_atom": 128, "magnetic_order": "none"}, "notes_on_the_results": {"notes": ["The bands are r²SCAN's, corrected by a fit to HSE06's own levels at 51 k-points. Near the edges the fit misses a point that is left out of it by about 12 meV, on average.", "The bands have a gap of 0.15 eV, against next to no gap or overlap in r²SCAN with spin–orbit coupling. HSE06 was made self-consistent on a thin k-mesh, which can widen a narrow gap by about 0.05 eV.", "Within 0.3 eV of their top, the valence bands have maxima at Γ (one valley), at the zone-boundary point k = (0, 1, 0) (one valley, 0.03 eV lower) and at the zone-boundary point k = (0.5, 0.5, −0.5) (2 valleys, 0.03 eV lower). Here k is in the reciprocal axes of the conventional cell. Valleys with a barrier of under 15 meV between them count as one.", "If the real crystal has a gap, even HSE06 may leave it too narrow or closed, since the structure was relaxed without one, which can move the bonds that set it.", "The undoped crystal's own electrons and holes change the coefficient by 10 μV/K or more up to 10¹⁸ per cm³ at 600 K and up to 10¹⁹ at 900 K, and the second set's often at heavier doping and lower temperature too. Those values hang on the gap, and on giving electrons and holes the same relaxation time.", "A null Seebeck coefficient at one doping is where the Fermi level would lie over 0.5 eV beyond the gap, which wasn't calculated.", "The highest power factor is sought among the dopings of 10¹⁷ to 10²¹ per cm³ that give the coefficient the carriers' own sign, and leave the Fermi level within 0.5 eV of the gap. At 300, 600 and 900 K it is still rising at one of those limits. At 300 and 600 K its coefficient is under 100 μV/K in size, so the carriers' own conduction of heat would leave a poor thermoelectric.", "The remaining notes are on the crystal's structure and ground state.", "The ground state's bands, in r²SCAN, touch or overlap only slightly, and that functional can close a real gap."]}, "run_times": {"this_property": ["r²SCAN+SOC single point with band energies, 12 runs (12 atoms, 6×6×6 k-mesh): from 34 s (bands at 9 k-points) to 63 s (bands at 86 k-points) on 16 vCPUs (AMD EPYC), summing to 9.7 min.", "Gaussian-process model of a hybrid's correction to the bands, 4 runs: 2 s each on 4 vCPUs (AMD EPYC), summing to 8 s.", "HSE06+SOC single point with band energies, 4 runs (12 atoms, 20 k-points, light settings): from 62 s to 4.1 min (both of those: bands at 9 k-points) on 32 vCPUs, summing to 7.8 min.", "BoltzTraP2, band interpolation and Boltzmann transport (12 atoms, 10 bands, 587 irreducible k-points): 31 s on 4 vCPUs (AMD EPYC).", "BoltzTraP2, band interpolation and search for valleys (12 atoms, 10 bands, 587 irreducible k-points): 20 s on 4 vCPUs (AMD EPYC).", "Together these used 6.8 vCPU-hours."]}}